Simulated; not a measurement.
{"material": "amorphous C₄₈Si₂₇H₁₅N₁₀ at 2.221 g/cm³", "family": "covalent amorphous films", "design": {"base": "C", "second": "N", "second_percent": 10, "third": "Si", "third_percent": 27, "fourth": "H", "fourth_percent": 15, "packing": 82}, "nominal_atomic_percent": {"C": 48.0, "H": 15.0, "N": 10.0, "Si": 27.0}, "method": "One cell of this glass, which learned potentials quenched from the melt and DFT then relaxed. One cell's values scatter about the glass's. Springs hindered gas molecules from forming while it was hot, and where there is Si they also hinder any O from bonding to C or H. The density is an input. So fast a quench leaves far more dangling bonds than a real film has, and the composition may really crystallise or unmix. VASP then calculated the cells in r²SCAN+rVV10 at one k-point, without spin. A learned potential proposes how the ions follow a strain or a field, and directions in which it slides are pinned. That can leave one cell's modulus a fifth too high. The moduli are Voigt's averages, an upper bound. Neighbours are counted within 0.4 Å of the sum of their covalent radii but not across four-membered rings, and their means are over the atoms other than hydrogen. The mean bond length averages each kind of bond's median, and leaves out bonds to hydrogen. The formation energy is from the elements' crystals and molecules, with no correction. The electrons' responses are plain r²SCAN's. The spectrum is of independent electrons on a finer mesh, with the empty bands raised by HSE06's shift. The index is at 633 nm, from ε∞ in a finite field, with that spectrum's dispersion.", "check_against_measurements": {"summary": "Against measurements on deposited films, at their measured densities, this method's mean error, and its root-mean-square error in a change, were: Young's modulus 15% high and 31% (9 cases, and 4 with no value); index 31% high and 76% (10 cases, and 7 with no value); dielectric constant κ 4% low and 23% (13 cases, and 1 with no value). Over amorphous materials of all sorts, they were 1% high and 2% for 50 bond lengths, and 1% high and 13% for 53 coordination numbers. The index did no better than predicting no change. No formation energy or thermal conductivity was compared.", "properties": {"Young's modulus": {"bar": "missed, with an error in a change of 31%, against a bar of 22% and 143% for predicting no change", "least_change_taken_as_resolved": "37%"}, "dielectric constant κ": {"bar": "missed, with an error in a change of 23%, against a bar of 15% and 40% for predicting no change", "least_change_taken_as_resolved": "27%"}, "mean bond length": {"bar": "missed, with an error in a change of 2.7% among films, against a bar of 2% and 22% for predicting no change", "least_change_taken_as_resolved": "4%"}, "mean coordination number": {"bar": "missed, with an error in a change of 13% (15% among films), against a bar of 10% and 69% for predicting no change", "least_change_taken_as_resolved": "17%"}}, "failed": {"refractive index": "an error in a change of 76%, against a bar of 3.5% and 18% for predicting no change"}}, "atoms_in_the_cell": {"C": 53, "H": 16, "N": 12, "Si": 30}, "density_g_per_cm3": 2.221, "youngs_modulus_gpa": 155.988, "mean_coordination": 3.432, "mean_bond_length_angstrom": 1.744, "formation_energy_ev_per_atom": 0.118, "pressure_gpa": -4.124, "bulk_modulus_gpa": 97.321, "shear_modulus_gpa": 63.263, "hse06_gap_between_levels_at_gamma_ev": 0.506, "failures": ["It gave no response to a field. Its gap in r²SCAN is under 0.25 eV, which is too narrow for a finite field."], "structure_from_the_learned_potential": {"cubic_cell_side_angstrom": 10.754, "positions_angstrom": {"C": [[3.715, 5.771, 5.124], [4.749, 5.685, 3.992], [6.396, 4.132, 7.377], [3.663, 4.618, 10.555], [6.211, 1.15, 7.534], [6.03, 3.136, 10.371], [5.903, 9.664, 3.36], [10.516, 9.248, 3.06], [1.529, 0.257, 2.571], [0.832, 3.41, 7.629], [7.832, 8.082, 2.766], [6.06, 10.687, 8.152], [10.44, 2.735, 8.174], [2.028, 10.065, 1.673], [5.91, 1.532, 4.656], [5.157, 10.587, 0.636], [2.772, 10.746, 5.739], [7.796, 6.529, 6.38], [8.888, 10.494, 0.559], [7.096, 7.731, 8.475], [4.895, 5.296, 10.66], [0.319, 8.513, 5.919], [8.449, 7.286, 4.042], [3.761, 8.575, 3.572], [1.688, 4.414, 1.168], [2.645, 10.276, 8.283], [4.476, 9.755, 3.695], [0.473, 10.534, 3.547], [6.995, 6.629, 7.593], [8.965, 0.803, 5.654], [1.994, 3.044, 1.363], [2.693, 10.636, 7.024], [4.795, 2.661, 9.588], [6.958, 4.644, 1.414], [3.654, 3.219, 10.34], [1.187, 3.823, 6.341], [7.637, 7.342, 5.314], [6.203, 8.153, 9.631], [6.804, 4.786, 2.791], [7.535, 3.676, 6.793], [6.436, 8.45, 3.087], [2.837, 2.461, 0.4], [3.287, 8.103, 10.397], [5.851, 1.007, 1.421], [2.457, 5.176, 0.286], [5.515, 4.599, 3.658], [8.551, 10.298, 4.805], [7.827, 0.093, 10.554], [8.445, 0.262, 3.34], [2.338, 8.273, 3.833], [5.98, 5.567, 7.699], [5.988, 4.361, 0.263], [1.064, 7.22, 6.174]], "H": [[1.557, 3.678, 8.406], [5.126, 1.802, 1.611], [9.158, 7.16, 9.251], [7.575, 9.935, 5.138], [2.189, 0.144, 9.045], [8.007, 8.307, 8.341], [9.459, 0.56, 6.599], [9.61, 0.546, 0.744], [6.893, 8.136, 5.384], [5.094, 7.248, 1.483], [9.886, 2.047, 7.552], [10.731, 8.992, 6.844], [5.547, 5.539, 8.711], [2.981, 1.387, 0.395], [7.833, 7.357, 1.941], [4.757, 1.567, 9.684]], "N": [[3.031, 5.577, 7.613], [0.813, 6.548, 9.212], [4.364, 8.069, 7.318], [4.185, 3.167, 6.288], [1.098, 5.392, 3.831], [9.625, 5.112, 2.198], [8.769, 2.735, 0.366], [9.423, 4.643, 4.957], [3.423, 2.111, 3.802], [0.924, 7.064, 1.391], [0.361, 2.549, 3.826], [9.548, 4.833, 10.119]], "Si": [[1.806, 6.837, 10.663], [9.683, 8.643, 4.609], [4.076, 0.621, 4.545], [7.245, 1.83, 0.217], [8.614, 5.419, 3.595], [1.866, 2.083, 2.95], [5.71, 8.95, 7.876], [10.009, 1.179, 4.081], [0.582, 5.515, 2.181], [3.06, 8.494, 8.488], [5.01, 7.325, 3.145], [6.291, 9.982, 10.093], [5.212, 2.762, 7.707], [4.8, 3.001, 4.55], [8.86, 5.029, 6.577], [1.222, 8.487, 2.293], [0.295, 4.061, 4.741], [9.685, 3.188, 9.719], [4.934, 7.165, 10.611], [1.537, 9.621, 4.906], [8.915, 9.595, 2.197], [2.954, 4.387, 6.313], [6.627, 0.597, 3.159], [1.737, 6.768, 7.777], [9.939, 5.986, 8.873], [7.303, 1.768, 6.11], [4.37, 6.371, 6.852], [2.034, 6.617, 4.72], [3.562, 9.737, 0.719], [8.745, 4.461, 0.876]]}}, "structure_relaxed_by_dft": {"cubic_cell_side_angstrom": 10.754, "positions_angstrom": {"C": [[3.7, 5.754, 5.139], [4.733, 5.669, 4.013], [6.41, 4.146, 7.345], [3.707, 4.651, 10.591], [6.218, 1.159, 7.51], [6.089, 3.19, 10.358], [5.891, 9.632, 3.357], [10.506, 9.237, 3.045], [1.53, 0.243, 2.557], [0.8, 3.44, 7.661], [7.819, 8.065, 2.74], [6.046, 10.697, 8.153], [10.43, 2.696, 8.21], [2.022, 10.051, 1.664], [5.91, 1.508, 4.672], [5.162, 10.581, 0.642], [2.772, 10.736, 5.75], [7.842, 6.522, 6.379], [8.847, 10.526, 0.561], [7.151, 7.726, 8.452], [4.965, 5.369, 10.586], [0.267, 8.517, 5.929], [8.432, 7.283, 4.028], [3.746, 8.555, 3.622], [1.693, 4.401, 1.148], [2.619, 10.325, 8.298], [4.468, 9.738, 3.719], [0.467, 10.534, 3.537], [7.008, 6.639, 7.572], [8.955, 0.798, 5.624], [1.995, 3.031, 1.34], [2.687, 10.694, 7.043], [4.835, 2.703, 9.598], [6.979, 4.708, 1.407], [3.695, 3.264, 10.361], [1.178, 3.808, 6.363], [7.605, 7.294, 5.294], [6.232, 8.191, 9.586], [6.806, 4.776, 2.797], [7.552, 3.655, 6.767], [6.408, 8.415, 3.041], [2.858, 2.472, 0.379], [3.315, 8.131, 10.382], [5.85, 1.016, 1.438], [2.51, 5.189, 0.316], [5.514, 4.589, 3.681], [8.527, 10.286, 4.785], [7.817, 0.144, 10.513], [8.44, 0.252, 3.332], [2.328, 8.274, 3.88], [5.99, 5.582, 7.655], [6.045, 4.433, 0.222], [1.021, 7.2, 6.185]], "H": [[1.493, 3.772, 8.447], [5.111, 1.804, 1.639], [9.136, 7.141, 9.308], [7.534, 9.939, 5.094], [2.099, 0.152, 9.06], [8.063, 8.301, 8.311], [9.478, 0.558, 6.559], [9.576, 0.571, 0.786], [6.801, 8.039, 5.354], [4.775, 7.023, 1.595], [9.949, 1.941, 7.603], [10.664, 8.995, 6.855], [5.538, 5.555, 8.665], [2.996, 1.396, 0.326], [7.849, 7.347, 1.904], [4.792, 1.609, 9.702]], "N": [[3.045, 5.608, 7.635], [0.838, 6.586, 9.228], [4.391, 8.097, 7.314], [4.182, 3.158, 6.299], [1.139, 5.351, 3.83], [9.656, 5.119, 2.214], [8.767, 2.731, 0.437], [9.458, 4.631, 4.952], [3.432, 2.1, 3.804], [0.952, 7.056, 1.414], [0.371, 2.528, 3.804], [9.584, 4.796, 10.137]], "Si": [[1.842, 6.845, 10.68], [9.664, 8.642, 4.604], [4.08, 0.611, 4.562], [7.226, 1.862, 0.259], [8.635, 5.412, 3.605], [1.878, 2.074, 2.925], [5.768, 8.94, 7.836], [10.01, 1.168, 4.048], [0.62, 5.492, 2.187], [3.073, 8.542, 8.493], [4.966, 7.28, 3.101], [6.265, 10.027, 10.048], [5.206, 2.803, 7.721], [4.801, 2.993, 4.566], [8.899, 4.993, 6.58], [1.222, 8.476, 2.326], [0.323, 4.033, 4.732], [9.676, 3.14, 9.753], [4.941, 7.177, 10.476], [1.491, 9.62, 4.928], [8.905, 9.579, 2.177], [2.945, 4.392, 6.351], [6.617, 0.578, 3.162], [1.753, 6.823, 7.775], [9.97, 5.989, 8.934], [7.304, 1.761, 6.072], [4.368, 6.393, 6.83], [2.009, 6.606, 4.751], [3.58, 9.742, 0.733], [8.776, 4.467, 0.9]]}}, "run_times": ["melt and quenches on learned NEPs in LAMMPS, and an anneal on PET-MAD-S 1.6, 6 runs (111 to 114 atoms): 5,587 to 6,294 s each on 4 vCPUs (AMD EPYC).", "r²SCAN+rVV10 relaxation in VASP, 6 runs (111 to 114 atoms): 270 to 616 s each on 16 vCPUs (AMD EPYC, Intel Xeon).", "r²SCAN response to a field in VASP, with no result, 3 runs: 77 to 6,672 s each on 16 vCPUs (AMD EPYC).", "r²SCAN+rVV10 elastic constants in VASP, 6 runs (111 to 114 atoms): 601 to 1,064 s each on 16 vCPUs (AMD EPYC).", "HSE06 levels in VASP, 4 runs (111 to 114 atoms): 64 to 1,066 s each on 16 vCPUs (AMD EPYC, Intel Xeon).", "r²SCAN optical spectrum in VASP, 4 runs (111 to 114 atoms): 421 to 793 s each on 16 vCPUs (AMD EPYC).", "r²SCAN response to a field in VASP (114 atoms): 1,048 s on 16 vCPUs (Intel Xeon).", "r²SCAN+rVV10 force constants in VASP (114 atoms): 805 s on 16 vCPUs (Intel Xeon)."]}